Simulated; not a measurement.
{"formula": "Sr2Ag15Zn2", "space_group": "R-3m", "property": "electric field gradients and quadrupole couplings", "method": {"name": "r²SCAN", "program": "dft", "known_error": "In our tests on 74 crystals, 83 quadrupole couplings of various elements lay typically 10% from the measured ones, and within 25% four times in five, though small ones can be far off."}, "notes": ["The gradients are for atoms at rest. Vzz is the tensor's principal value of largest size. A coupling is the size of eQVzz/h, for the isotope's tabulated quadrupole moment Q (Stone, IAEA, INDC(NDS)-0833, 2021). A site's number counts its element's sites in the structure's order."], "caution": "Some of these results are doubtful; see the notes after them.", "structure": {"cell": {"a": 9.623, "c": 14.123}, "sites": [["Sr", "6c", 0, 0, 0.3416], ["Ag", "9d", 0.5, 0, 0.5], ["Ag", "18f", 0.2993, 0, 0], ["Ag", "18h", 0.1658, 0.8342, 0.1791], ["Zn", "6c", 0, 0, 0.0936]], "relaxed_in": "r²SCAN", "starting_structure": "a calculated one from the Alexandria database"}, "values": {"sites": {"Sr": {"Vzz_1e21_V_per_m2": 1.91, "asymmetry": 0.0, "isotope": "87Sr", "quadrupole_coupling_size_MHz": 14.1, "highest_NQR_line_MHz": 2.35}, "Ag1": {"Vzz_1e21_V_per_m2": 6.04, "asymmetry": 0.97}, "Ag2": {"Vzz_1e21_V_per_m2": -7.05, "asymmetry": 0.07}, "Ag3": {"Vzz_1e21_V_per_m2": -8.67, "asymmetry": 0.56}, "Zn": {"Vzz_1e21_V_per_m2": -0.16, "asymmetry": 0.0, "Vzz_axis": "along c (towards a neighbouring Zn)", "isotope": "67Zn", "quadrupole_coupling_size_MHz": 0.47, "highest_NQR_line_MHz": 0.141}}}, "ground_state": {"method": "r²SCAN", "program": "dft", "energy_above_hull_meV_per_atom": 43, "magnetic_order": "none"}, "notes_on_the_results": {"notes": ["At Zn, a coarser mesh of k-points changes the gradient by 19%.", "At Sr, Ag1, Ag2 and Ag3, a coarser mesh of k-points may change the gradient by up to a quarter, or by 0.04 × 10²¹ V/m² where it is small.", "Where the asymmetry is near 1, Vzz's sign and axis say little."]}, "run_times": {"this_property": ["r²SCAN single point with electric field gradients, 2 runs (19 atoms): 9 s (256 k-points) and 60 s (9×9×9 k-mesh) on 16 vCPUs."]}}